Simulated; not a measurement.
{"material": "amorphous CaO on monolayer MoS₂", "family": "amorphous insulators on monolayer channels", "design": {"channel": "MoS2", "host": "Ca", "guest": null, "share": 0.3, "nitrogen": 0}, "what": "band alignment of amorphous CaO and monolayer MoS₂, as the mean of the stacks that pass their tests", "method": "A stack is periodic, with one perfect trigonal prismatic sheet of 12 formula units between the two faces of a film of the insulator. The film was melted and quenched alone by the learned potential PET-MAD, with every mass set to 25 u, and four hydrogens on each face, which extra anions balance (two H₂O in an oxide). Restraints kept it within 21 Å, the anions apart, and each hydrogen on an anion near its face. That potential, with D3's dispersion, laid the sheet on the film and set the stack's height. Then r²SCAN+rVV10 relaxed its atoms for up to about eight steps at Γ, and r²SCAN at one other k-point lined up the sheet and the film's middle by the potentials at their atoms. The insulator's edges are medians over 4 cells of the glass alone, which PET-MAD quenched and r²SCAN relaxed. They are from PBE0 with 1/ε∞ of exact exchange, in one snapshot of PET-MAD's zero-point and 300 K vibrations. The sheet is cut from the 2H crystal, as r²SCAN+rVV10 relaxes that. Its edges are the free sheet's in HSE06, each moved as spin–orbit coupling moves r²SCAN's. The code is our DFT code, but for the crystal, the spin–orbit shifts and the glass's ε∞, which are VASP's. VASP is version 6.6.1, in our patched build r9 for the channel, and our patched build r10 for the permittivity. Stacks and cells of the glass are tested by their structures, with limits of our own, and those that fail are left out of the means. A stack fails if its film flew apart in the melt, if its film is polarised, if it holds a molecule of N₂, or if it partly crystallised. A cell of the glass fails for either of the last two reasons, and also counts as partly crystallised if neighbouring cations' bond-order vectors q₆ overlap by over 0.5 on average. One with a bond between two anions is also run in r²SCAN on 2×2×2 k-points, and fails unless it has a gap of at least 0.5 eV there. Any that fail several tests are counted under only one. The method's own check against measurements was made without these tests. A film counts as polarised if its ions' formal charges, such as −2 for O, add up to a dipole of over 15 e Å, or if its potential varies by over 1 eV with depth. That potential is r²SCAN's at the atoms, less the bulk glass's, averaged over each of six layers 3 Å deep, and without the part that the two surfaces share in the median of this design's films. Here fewer than three stacks passed, which is too few for a mean. PET-MAD gives forces in two ways, as the gradient of its energy and by a quicker direct prediction, which needn't agree with it. The glass alone was quenched with the gradient. The stacks, and the glasses in the method's own check against measurements, were quenched with the direct forces. The optical permittivity is from r²SCAN in VASP.", "check_against_measurements": {"summary": "This method failed its check, against 20 barriers for holes by photoemission on MoS₂ and WS₂ of one or more layers. A change of insulator was 1.31 eV off (root mean square), where 0.5 was allowed and predicting no change gives 1.28. The values were 1.0 eV off, and the worst, one each of TiO₂ and ZnO, 2.5 eV. Three changes of channel on silica were 0.95 eV off, against 0.57. Six conduction edges by internal photoemission were from 0.4 eV too low to 1.4 eV too high. These figures are from before hydrogen was tethered to the anions in the melt. The channel's gap, which the barrier for electrons subtracts, is unchecked, as are the density, the permittivity and the bonds.", "properties": {}}, "caveats": ["A stack has a gap if r²SCAN gives it over 0.3 eV at its one k-point. The others are averaged in, and the mean is unsound if they are the majority.", "By our own rule, a cell is partly crystallised if its cations' strongest Bragg peak is over half a perfect crystal's. Glassy ones have 0.15 to 0.4 of it, and some lie between.", "The hybrid's gaps of these glasses can miss those of real films by about 2 eV either way. Silica's is 9.9 eV against a measured 8.9 (Afanas'ev and Stesmans, 2000).", "The quick quench leaves defects in some films, such as molecules of water, or silicon with under four anions."], "caution": "Some of these results are doubtful; see the notes after them.", "percent_of_stacks_with_a_gap": null, "channel_gap_ev": 2.088, "values": {"electron_barrier_ev": null, "hole_barrier_ev": null, "insulator_gap_ev": 4.99, "density_g_cm3": 2.974, "optical_permittivity": 3.377}, "standard_errors_of_sampling": {"electron_barrier_ev": null, "hole_barrier_ev": null, "insulator_gap_ev": 0.072, "density_g_cm3": 0.023, "optical_permittivity": 0.011}, "standard_deviation_between_stacks_ev": null, "with_the_glass_edges_from": {"r2scan": {"electron_barrier_ev": null, "hole_barrier_ev": null}, "hse06": {"electron_barrier_ev": null, "hole_barrier_ev": null}, "dielectric_dependent_pbe0_at_rest": {"electron_barrier_ev": null, "hole_barrier_ev": null}}, "tests_of_the_structures": {"stacks": {"calculated": 16, "passed": 0, "partly_crystallised": 10, "polarised": 6}, "cells_of_the_glass": {"calculated": 6, "passed": 4, "partly_crystallised": 2}}, "estimate_for_four_sheets": {"how": "No such stack was calculated. Four free sheets' edges are placed by the potentials at their outermost sheet's atoms, in the monolayer's line-up. They are from a 6×6 k-mesh, which can widen the gap by about 0.1 eV.", "electron_barrier_ev": null, "hole_barrier_ev": null, "channel_gap_ev": 1.541}, "definitions": "The barrier for holes is the channel's valence edge less the insulator's, and that for electrons is the insulator's conduction edge less the channel's. By our own rule, the glass's valence edge passes over one filled level for every 20 anions, which in oxides usually puts it 0.2 to 0.7 eV under the highest, and with nitrogen can put it further. Its conduction edge passes over up to as many empty levels that are spread over fewer than ten atoms.", "notes_on_the_results": {"caveats": ["The barriers rest on the dipoles of the film's faces, which the potential and the assumed amount of hydrogen set, and the standard errors leave that out. The potential feels no long-range field, and nothing keeps a film unpolarised. So a stack's barriers are for the film's middle, between faces whose own can differ by up to 1 eV in the stacks that count. An insulator that is grown on a sheet may meet it quite differently, and its screening of the sheet's gap isn't included."], "why_null": "Values of percent_of_stacks_with_a_gap, electron_barrier_ev, hole_barrier_ev and standard_deviation_between_stacks_ev that aren't known to be sound are left out."}, "run_times": ["r²SCAN and HSE06 on the channel in our DFT code, 2 runs (3 to 12 atoms): 8 to 30 s each on 16 vCPUs (AMD EPYC, Intel Xeon).", "melt and quench of the film with PET-MAD, 16 runs (136 atoms): 776 to 2,185 s each on 4 vCPUs (AMD EPYC, Intel Xeon).", "relaxation of the sheet on the film with PET-MAD and D3, 16 runs (172 atoms): 243 to 543 s each on 4 vCPUs (AMD EPYC).", "r²SCAN+rVV10 relaxation of the stack in our DFT code, 16 runs (172 atoms): 89 to 148 s each on 16 vCPUs (AMD EPYC, Intel Xeon).", "melt, quench and vibrations of the glass with PET-MAD, on its energy's gradient, 6 runs (112 atoms): 2,857 to 2,943 s each on 4 vCPUs (AMD EPYC).", "r²SCAN relaxation of the glass in our DFT code, 6 runs (112 atoms): 102 to 581 s each on 16 vCPUs (AMD EPYC, Intel Xeon).", "levels of the glass in our DFT code, once with HSE06 and twice with dielectric-dependent PBE0, 6 runs (112 atoms): 280 to 497 s each on 16 vCPUs (AMD EPYC)."]}